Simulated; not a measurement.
{"series": "added Cl, on bare NiAl(110)", "what_changes": "the coverage", "about": "These values are gathered from the members' own records, and the series may have further members that aren't given here. A pair of members is compared in the methods that have both. The methods disagree on it if two put it in opposite orders, each by more than any stated margin, and it's otherwise too close to tell if one is within that margin. Signs are counted likewise. A percentage is null where the mean size is within the margin. Agreement between methods doesn't show that they're right.", "quantities": [{"quantity": "the mean energy of 1/2 Cl₂(g) → Cl(surface), in eV", "methods_and_checks": ["r²SCAN+rVV10, on the lowest structures that a search on learned potentials and DFT's relaxations found. A mean or a change counts from the starting surface. RPBE and rev-vdW-DF2 are single points on the r²SCAN+rVV10 structures and lattice, and of those only rev-vdW-DF2 has dispersion. The cell keeps the untreated lattice, so a modified layer can be strained. Energies have no zero-point, thermal or spin–orbit terms, and none is a barrier. Against measurements, r²SCAN+rVV10 overbound atoms on metals by a mean 12% of their bonds (28% for halogens), where RPBE erred by 5%, and its shifts of levels were off by 38%. Both missed our marks."], "members": [{"member": "1.1 per nm², or 1/8 for each (1×1) cell of the unreconstructed face", "note": "The added atoms lie on the surface, and break none of its back bonds.", "r²SCAN+rVV10": -2.1, "RPBE": -1.4, "rev-vdW-DF2": -1.85}, {"member": "4.3 per nm², or 1/2 for each (1×1) cell of the unreconstructed face", "note": "The added atoms lie on the surface, and break none of its back bonds.", "r²SCAN+rVV10": -2.14, "RPBE": -1.49, "rev-vdW-DF2": -1.92}, {"member": "8.7 per nm², or 1 for each (1×1) cell of the unreconstructed face", "note": "The added atoms lie on the surface, and break none of its back bonds.", "r²SCAN+rVV10": -2.22, "RPBE": -1.51, "rev-vdW-DF2": -1.99}, {"member": "13.0 per nm², or 3/2 for each (1×1) cell of the unreconstructed face", "note": "Back bonds broken in the cell: 14. Added atoms that lie beneath a neighbour: 4. Atoms other than H, N, O, S and halogens that lie over 1.2 Å from the starting places that they best match: 2 Al (up to 6.7 Å; 2 lifted by over 1.5 Å, and at most 3.7) and 1 Ni (up to 2.3 Å). New bonds among the surface's own atoms: 5 Ni–Ni.", "r²SCAN+rVV10": -2.06, "RPBE": -1.49, "rev-vdW-DF2": -1.88}, {"member": "17.3 per nm², or 2 for each (1×1) cell of the unreconstructed face", "note": "Back bonds broken in the cell: 25. Added atoms that lie beneath a neighbour: 6. Atoms other than H, N, O, S and halogens that lie over 1.2 Å from the starting places that they best match: 3 Al (up to 8.0 Å; 3 lifted by over 1.5 Å, and at most 6.4) and 3 Ni (up to 2.6 Å). New bonds among the surface's own atoms: 7 Ni–Ni and 1 Al–Ni. Its own record lists a doubt.", "r²SCAN+rVV10": -2.04, "RPBE": -1.48, "rev-vdW-DF2": -1.84}], "agreement": {"margin": 0.03, "all methods": {"on_each_member's_sign": {"agree": 5, "disagree": 0}, "on_each_pair's_order": {"agree": 2, "disagree": 2, "too_close_to_tell": 6}}, "RPBE against r²SCAN+rVV10": {"on_each_member's_sign": {"agree": 5, "disagree": 0}, "on_each_pair's_order": {"agree": 2, "disagree": 2, "too_close_to_tell": 6}, "mean_difference": 0.638, "mean_absolute_difference_as_percent_of_the_mean_size": 30.2, "mean_absolute_difference_in_changes_between_members_as_percent_of_their_mean_size": 97.7}, "rev-vdW-DF2 against r²SCAN+rVV10": {"on_each_member's_sign": {"agree": 5, "disagree": 0}, "on_each_pair's_order": {"agree": 7, "disagree": 0, "too_close_to_tell": 3}, "mean_difference": 0.216, "mean_absolute_difference_as_percent_of_the_mean_size": 10.2, "mean_absolute_difference_in_changes_between_members_as_percent_of_their_mean_size": 38.6}}}, {"quantity": "the change of the work function, in eV", "methods_and_checks": [{"for": ["1.1 per nm², or 1/8 for each (1×1) cell of the unreconstructed face", "4.3 per nm², or 1/2 for each (1×1) cell of the unreconstructed face", "8.7 per nm², or 1 for each (1×1) cell of the unreconstructed face"], "about": "r²SCAN+rVV10, on the lowest structures that a search on learned potentials and DFT's relaxations found. A mean or a change counts from the starting surface. RPBE and rev-vdW-DF2 are single points on the r²SCAN+rVV10 structures and lattice, and of those only rev-vdW-DF2 has dispersion. The cell keeps the untreated lattice, so a modified layer can be strained. Energies have no zero-point, thermal or spin–orbit terms, and none is a barrier. Against measurements, r²SCAN+rVV10 overbound atoms on metals by a mean 12% of their bonds (28% for halogens), where RPBE erred by 5%, and its shifts of levels were off by 38%. Both missed our marks."}, {"for": ["13.0 per nm², or 3/2 for each (1×1) cell of the unreconstructed face", "17.3 per nm², or 2 for each (1×1) cell of the unreconstructed face"], "about": "r²SCAN+rVV10, on the lowest structures that a search on learned potentials and DFT's relaxations found. A mean or a change counts from the starting surface. RPBE and rev-vdW-DF2 are single points on the r²SCAN+rVV10 structures and lattice, and of those only rev-vdW-DF2 has dispersion. The cell keeps the untreated lattice, so a modified layer can be strained. Energies have no zero-point, thermal or spin–orbit terms, and none is a barrier. Against measurements, r²SCAN+rVV10 overbound atoms on metals by a mean 12% of their bonds (28% for halogens), where RPBE erred by 5%, and its shifts of levels were off by 38%. Both missed our marks. A rebuilt layer's shift of levels depends on the structure that its search ended in, which all the methods share. In 76 such layers a second search moved it by a mean 22% (0.24 eV) in r²SCAN+rVV10, and by up to 2 eV, with a change of sign. It moved 78 plain overlayers' shifts by a mean 4%, and seven of those by 0.05 to 0.5 eV."}], "members": [{"member": "1.1 per nm², or 1/8 for each (1×1) cell of the unreconstructed face", "r²SCAN+rVV10": -0.06, "RPBE": -0.04, "rev-vdW-DF2": -0.03}, {"member": "4.3 per nm², or 1/2 for each (1×1) cell of the unreconstructed face", "r²SCAN+rVV10": 0.03, "RPBE": 0.08, "rev-vdW-DF2": 0.1}, {"member": "8.7 per nm², or 1 for each (1×1) cell of the unreconstructed face", "r²SCAN+rVV10": 0.0, "RPBE": 0.04, "rev-vdW-DF2": 0.08}, {"member": "13.0 per nm², or 3/2 for each (1×1) cell of the unreconstructed face", "r²SCAN+rVV10": 1.38, "RPBE": 1.42, "rev-vdW-DF2": 1.39}, {"member": "17.3 per nm², or 2 for each (1×1) cell of the unreconstructed face", "note": "Its own record lists a doubt.", "r²SCAN+rVV10": 1.32, "RPBE": 1.38, "rev-vdW-DF2": 1.38}], "agreement": {"margin": 0.03, "all methods": {"on_each_member's_sign": {"agree": 2, "disagree": 0, "too_close_to_tell": 3}, "on_each_pair's_order": {"agree": 8, "disagree": 0, "too_close_to_tell": 2}}, "RPBE against r²SCAN+rVV10": {"on_each_member's_sign": {"agree": 3, "disagree": 0, "too_close_to_tell": 2}, "on_each_pair's_order": {"agree": 9, "disagree": 0, "too_close_to_tell": 1}, "mean_difference": 0.042, "mean_absolute_difference_as_percent_of_the_mean_size": 7.5, "mean_absolute_difference_in_changes_between_members_as_percent_of_their_mean_size": 2.1}, "rev-vdW-DF2 against r²SCAN+rVV10": {"on_each_member's_sign": {"agree": 2, "disagree": 0, "too_close_to_tell": 3}, "on_each_pair's_order": {"agree": 8, "disagree": 0, "too_close_to_tell": 2}, "mean_difference": 0.05, "mean_absolute_difference_as_percent_of_the_mean_size": 9.0, "mean_absolute_difference_in_changes_between_members_as_percent_of_their_mean_size": 4.3}}}, {"quantity": "the energy to take off Ni(g), in eV", "methods_and_checks": ["r²SCAN+rVV10. Each value is one local removal from the lowest structure that a search found, with ligands from within 5 Å. What stays behind was only relaxed, so a value is an upper bound, and can jump by several eV between members with the atom that was within reach and how well its hole heals. All the methods share those structures, so their agreement doesn't make such a jump a trend in etching. None has been checked against a measurement. RPBE and rev-vdW-DF2 are single points on the r²SCAN+rVV10 structures and lattice, and of those only rev-vdW-DF2 has dispersion. The cell keeps the untreated lattice, so a modified layer can be strained. Energies have no zero-point, thermal or spin–orbit terms, and none is a barrier."], "members": [{"member": "1.1 per nm², or 1/8 for each (1×1) cell of the unreconstructed face", "note": "Bonds cut: 6 Al–Ni and 1 Ni–Cl.", "r²SCAN+rVV10": 5.46, "RPBE": 4.77, "rev-vdW-DF2": 5.5}, {"member": "4.3 per nm², or 1/2 for each (1×1) cell of the unreconstructed face", "note": "Bonds cut: 6 Al–Ni and 1 Ni–Cl.", "r²SCAN+rVV10": 4.81, "RPBE": 4.22, "rev-vdW-DF2": 4.94}, {"member": "8.7 per nm², or 1 for each (1×1) cell of the unreconstructed face", "note": "Bonds cut: 1 Ni–Ni, 6 Al–Ni and 1 Ni–Cl.", "r²SCAN+rVV10": 5.23, "RPBE": 4.53, "rev-vdW-DF2": 5.33}, {"member": "13.0 per nm², or 3/2 for each (1×1) cell of the unreconstructed face", "note": "Bonds cut: 5 Al–Ni, 1 Ni–Ni and 1 Ni–Cl. Its own record lists a doubt.", "r²SCAN+rVV10": 5.09, "RPBE": 4.37, "rev-vdW-DF2": 5.18}, {"member": "17.3 per nm², or 2 for each (1×1) cell of the unreconstructed face", "note": "Bonds cut: 3 Ni–Ni, 1 Al–Ni and 2 Ni–Cl. Its own record lists a doubt.", "r²SCAN+rVV10": 5.08, "RPBE": 4.2, "rev-vdW-DF2": 4.98}], "agreement": {"margin": 0.03, "all methods": {"on_each_member's_sign": {"agree": 5, "disagree": 0}, "on_each_pair's_order": {"agree": 8, "disagree": 0, "too_close_to_tell": 2}}, "RPBE against r²SCAN+rVV10": {"on_each_member's_sign": {"agree": 5, "disagree": 0}, "on_each_pair's_order": {"agree": 8, "disagree": 0, "too_close_to_tell": 2}, "mean_difference": -0.716, "mean_absolute_difference_as_percent_of_the_mean_size": 13.9, "mean_absolute_difference_in_changes_between_members_as_percent_of_their_mean_size": 42.1}, "rev-vdW-DF2 against r²SCAN+rVV10": {"on_each_member's_sign": {"agree": 5, "disagree": 0}, "on_each_pair's_order": {"agree": 9, "disagree": 0, "too_close_to_tell": 1}, "mean_difference": 0.052, "mean_absolute_difference_as_percent_of_the_mean_size": 1.8, "mean_absolute_difference_in_changes_between_members_as_percent_of_their_mean_size": 35.9}}}, {"quantity": "the energy to take off NiCl₂(g), in eV", "methods_and_checks": ["r²SCAN+rVV10. Each value is one local removal from the lowest structure that a search found, with ligands from within 5 Å. What stays behind was only relaxed, so a value is an upper bound, and can jump by several eV between members with the atom that was within reach and how well its hole heals. All the methods share those structures, so their agreement doesn't make such a jump a trend in etching. None has been checked against a measurement. RPBE and rev-vdW-DF2 are single points on the r²SCAN+rVV10 structures and lattice, and of those only rev-vdW-DF2 has dispersion. The cell keeps the untreated lattice, so a modified layer can be strained. Energies have no zero-point, thermal or spin–orbit terms, and none is a barrier."], "members": [{"member": "4.3 per nm², or 1/2 for each (1×1) cell of the unreconstructed face", "note": "Bonds cut: 6 Al–Ni, 2 Al–Cl and 1 Ni–Cl. It had 1 of its 2 ligands, and took 1 from other atoms.", "r²SCAN+rVV10": 4.13, "RPBE": 2.87, "rev-vdW-DF2": 4.26}, {"member": "8.7 per nm², or 1 for each (1×1) cell of the unreconstructed face", "note": "Bonds cut: 1 Ni–Ni, 6 Al–Ni, 4 Al–Cl and 1 Ni–Cl. It had 1 of its 2 ligands, and took 1 from other atoms.", "r²SCAN+rVV10": 4.25, "RPBE": 2.67, "rev-vdW-DF2": 4.39}, {"member": "13.0 per nm², or 3/2 for each (1×1) cell of the unreconstructed face", "note": "Bonds cut: 2 Al–Cl, 4 Al–Ni, 2 Ni–Ni and 1 Ni–Cl. It had 1 of its 2 ligands, but by the net change it left 1 of those behind, and took 2 from other atoms. Its own record lists a doubt.", "r²SCAN+rVV10": 3.34, "RPBE": 2.11, "rev-vdW-DF2": 3.59}, {"member": "17.3 per nm², or 2 for each (1×1) cell of the unreconstructed face", "note": "Bonds cut: 3 Ni–Ni, 1 Al–Ni and 2 Al–Cl. It had 2 of its 2 ligands already. With the rest in its lowest known form it would be 4.20 eV in r²SCAN+rVV10. Its own record lists a doubt.", "r²SCAN+rVV10": 4.53, "RPBE": 2.73, "rev-vdW-DF2": 4.45}], "agreement": {"margin": 0.03, "all methods": {"on_each_member's_sign": {"agree": 4, "disagree": 0}, "on_each_pair's_order": {"agree": 4, "disagree": 2}}, "RPBE against r²SCAN+rVV10": {"on_each_member's_sign": {"agree": 4, "disagree": 0}, "on_each_pair's_order": {"agree": 4, "disagree": 2}, "mean_difference": -1.47, "mean_absolute_difference_as_percent_of_the_mean_size": 36.1, "mean_absolute_difference_in_changes_between_members_as_percent_of_their_mean_size": 55.0}, "rev-vdW-DF2 against r²SCAN+rVV10": {"on_each_member's_sign": {"agree": 4, "disagree": 0}, "on_each_pair's_order": {"agree": 6, "disagree": 0}, "mean_difference": 0.11, "mean_absolute_difference_as_percent_of_the_mean_size": 3.7, "mean_absolute_difference_in_changes_between_members_as_percent_of_their_mean_size": 27.1}}}, {"quantity": "the energy to take off AlCl₃(g), in eV", "methods_and_checks": ["r²SCAN+rVV10. Each value is one local removal from the lowest structure that a search found, with ligands from within 5 Å. What stays behind was only relaxed, so a value is an upper bound, and can jump by several eV between members with the atom that was within reach and how well its hole heals. All the methods share those structures, so their agreement doesn't make such a jump a trend in etching. None has been checked against a measurement. RPBE and rev-vdW-DF2 are single points on the r²SCAN+rVV10 structures and lattice, and of those only rev-vdW-DF2 has dispersion. The cell keeps the untreated lattice, so a modified layer can be strained. Energies have no zero-point, thermal or spin–orbit terms, and none is a barrier."], "members": [{"member": "4.3 per nm², or 1/2 for each (1×1) cell of the unreconstructed face", "note": "Bonds cut: 6 Al–Ni, 4 Ni–Cl and 2 Al–Cl. It had 1 of its 3 ligands, and took 2 from other atoms.", "r²SCAN+rVV10": 2.56, "RPBE": 0.61, "rev-vdW-DF2": 2.07}, {"member": "8.7 per nm², or 1 for each (1×1) cell of the unreconstructed face", "note": "Bonds cut: 6 Al–Ni, 3 Ni–Cl and 4 Al–Cl. It had 2 of its 3 ligands, and took 1 from other atoms.", "r²SCAN+rVV10": 3.13, "RPBE": 0.86, "rev-vdW-DF2": 2.66}, {"member": "13.0 per nm², or 3/2 for each (1×1) cell of the unreconstructed face", "note": "Bonds cut: 2 Al–Cl. It had 3 of its 3 ligands already. Its own record lists a doubt.", "r²SCAN+rVV10": 1.28, "RPBE": -0.27, "rev-vdW-DF2": 1.16}, {"member": "17.3 per nm², or 2 for each (1×1) cell of the unreconstructed face", "note": "Bonds cut: 2 Al–Cl. It had 3 of its 3 ligands already. Its own record lists a doubt.", "r²SCAN+rVV10": 1.25, "RPBE": -0.09, "rev-vdW-DF2": 1.14}], "agreement": {"margin": 0.03, "all methods": {"on_each_member's_sign": {"agree": 2, "disagree": 2}, "on_each_pair's_order": {"agree": 5, "disagree": 0, "too_close_to_tell": 1}}, "RPBE against r²SCAN+rVV10": {"on_each_member's_sign": {"agree": 2, "disagree": 2}, "on_each_pair's_order": {"agree": 5, "disagree": 0, "too_close_to_tell": 1}, "mean_difference": -1.78, "mean_absolute_difference_as_percent_of_the_mean_size": 86.5, "mean_absolute_difference_in_changes_between_members_as_percent_of_their_mean_size": 46.1}, "rev-vdW-DF2 against r²SCAN+rVV10": {"on_each_member's_sign": {"agree": 4, "disagree": 0}, "on_each_pair's_order": {"agree": 5, "disagree": 0, "too_close_to_tell": 1}, "mean_difference": -0.298, "mean_absolute_difference_as_percent_of_the_mean_size": 14.5, "mean_absolute_difference_in_changes_between_members_as_percent_of_their_mean_size": 21.5}}}]}